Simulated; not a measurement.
{"film": "amorphous In–Zn oxide (In:Zn = 1:1)", "defect": "two H in an oxygen vacancy", "method": "Plane-wave PAW DFT in VASP 6.6.1, with the potentials In_d, Ga_d_GW, Zn, O and H, at 450 eV, in a periodic amorphous cell of about 72 metal atoms, made self-consistent at the one k-point (¼, ¼, ¼). Each run begins with a rough one in PBEsol, which in a charged cell gives a BRMIX warning, as it starts from neutral atoms. Every run is a single point at a structure that r²SCAN relaxed in our DFT code, in a cell that a learned potential had quenched. A defect's structure is a minimum from a search about one site. It needn't be the lowest there, nor its charge the stable one. The cell has one defect for about 100 O, and a uniform background cancels any charge. Its O are matched to the perfect film's by the least movement, which also names any vacant site, and a distance from the defect is from the nearest of that site and its H. r²SCAN and LAK are meta-GGAs, and HSE06 is a screened hybrid. A quadrupole coupling, as NMR sees it, is C_Q = eQV_zz/h, where V_zz is the largest principal value in size of the electric field gradient at the nucleus, with the atoms at rest and no spin. η is that tensor's asymmetry, from 0 to 1, and near 1 the sign of C_Q means little. Q is 2.85783 for ²H, −25.58 for ¹⁷O, 772 for ¹¹⁵In, 107 for ⁷¹Ga and 122 for ⁶⁷Zn, in mb (Pyykkö, Mol. Phys. 116, 1328, 2018), the last good to 8%. The cores are frozen, so their polarisation is left out. The atoms described are any H, any hydroxyl's O, the nearest metal to any H on metal and, where electrons are trapped, the nearby metal or pair of metals whose spheres gain most s electrons in r²SCAN. Beside an H, those must also match the metals that hold the electrons in our DFT code. If that leaves no O or no metal, the most changed one is added, which is that within 4 Å whose 1s level the defect moves most, up or down. In, Ga and Zn count as bonded to O within 2.65, 2.35 and 2.5 Å, and to H within 2.45, 2.2 and 2.25, and H to O within 1.3.", "film's_making": "The film is modelled by 7 cubic, periodic and stoichiometric cells of 162 atoms, with no surface and no hydrogen of their own. A learned potential cooled each from a melt, at 10 K/ps from 1,900 to 700 K, at no pressure. 5 more of this film's cells were dropped for beginning to crystallise. r²SCAN relaxed the cells to zero pressure, though a cube keeps a shear stress of about 1 GPa, and aged them: it put a vacancy (neutral, and +2) or a proton at each O, or a hydride beside each metal atom, relaxed, undid that and relaxed again, and kept any form that was over 0.04 eV lower with no O–O or metal–metal bond. A wider search can still find lower ones. A sputtered or ALD film isn't made so, and its structure may differ.", "known_errors": "Against PySCF's r²SCAN with all electrons in 11 small molecules, the gradients at In, Ga and Zn were on average 10 to 12% too small with the usual potentials, and 2 to 4% with semicore ones, which free the next s and p shells. With either they were about 4% too small at O, and 3% too large at H. In four cells of amorphous InGaZnO₄, semicore potentials raised In's by 10%, Ga's by 9% and Zn's by 4%. No value here is corrected for that. In five defects' cells with the usual potentials, a cutoff of 600 eV or four k-points moved an element's in r²SCAN by under 1% on average. No larger cell was tried, and no second code has repeated a film.", "lab_check": "Against seven measured couplings of Zn, Ga and O in crystalline oxides and hydroxides, r²SCAN's median miss was 20%, which misses our bar of 15%, LAK's 20% and HSE06's 18%. r²SCAN's were 20 to 26% too small at three Ga, 43% at the one Zn, and up to 17% too large at three O. With semicore potentials, which we tried afterwards, its median miss was 18%. We found none at In or H, or in a film.", "series": "Quadrupole couplings: pairs of H in oxygen vacancies in amorphous In–Zn oxide (In:Zn = 1:1)", "cell": {"name": "cell 3, site 139", "atoms_with_no_defect": "In36 Zn36 O90", "side_Å": 12.68, "film's_density_g/cm³": 6.32}, "charge": "+2", "hydrogen_is": "one H on metal and a hydroxyl", "metals_about_the_vacant_site_in_the_perfect_film": "In3Zn", "atoms_within_4_Å_of_the_defect_or_described_below,_by_their_numbers_in_this_cell,_xyz_in_Å": "the vacant site: 0.30 0.01 0.01; H 161: 0.00 0.00 0.00; H 162: -0.50 3.18 1.13; O 129: -0.25 3.76 0.38; Zn 37: -1.37 0.75 0.68; O 134: -1.05 1.85 2.23; In 35: 0.02 0.91 -1.95; In 7: 0.29 -2.16 -0.54; Zn 44: -2.49 3.21 2.24; O 150: 2.07 1.27 -1.32; Zn 39: 0.82 1.88 2.87; In 0: 1.69 3.20 -0.28; O 112: -1.81 5.02 2.45; O 111: 0.34 -1.11 -2.41; O 136: -1.94 1.49 -1.14; In 2: 3.03 0.01 0.00; In 31: -1.51 3.58 -1.40; O 145: 2.13 2.00 1.40; O 97: 0.36 -2.46 1.53; O 78: 2.46 -1.98 -0.35; O 95: -2.54 -0.54 1.46; In 18: 0.10 5.41 3.24; Zn 58: -2.03 5.94 0.77; Zn 45: -1.16 -1.60 2.49; O 92: 1.82 5.24 2.18; O 73: -1.84 -2.58 -0.90; O 156: 0.77 3.38 4.21; O 117: -3.03 4.69 -0.50; O 88: 0.36 3.07 -2.14; Zn 61: -3.22 -1.49 -0.08; O 140: -4.06 2.47 1.46; O 109: 3.37 -0.42 2.00; Zn 71: -1.45 -2.06 -2.75; O 131: -0.28 -5.83 0.45; Zn 56: -2.00 1.18 3.97; O 91: -2.75 3.16 4.21; In 30: 2.71 -2.59 1.73; Zn 46: 1.71 -6.23 0.68; O 143: 2.57 5.07 -0.56", "about_this_form": ["This form is a minimum in r²SCAN, but not in HSE06. Relaxing it in HSE06 in our DFT code led to another structure, with a move of 1.1 Å and a formation energy about 0.1 eV lower. All values here, HSE06's included, are at r²SCAN's structure."], "nuclei": [{"nucleus": "²H of atom 161", "is": "an H on metal", "neighbours_(and_how_many_O_each_metal_has)": "Zn at 1.70 Å (3 O), In at 2.15 Å (5 O), In at 2.24 Å (5 O); nearest O at 2.68 and 2.70 Å", "C_Q_MHz": {"r²SCAN": 0.037, "LAK": 0.038, "HSE06": 0.038}, "η": {"r²SCAN": 0.52, "LAK": 0.54, "HSE06": 0.51}}, {"nucleus": "²H of atom 162", "is": "a hydroxyl's H", "neighbours_(and_how_many_O_each_metal_has)": "nearest O at 0.978 and 1.81 Å; its O has In at 2.12 Å (5 O), In at 2.18 Å (5 O)", "C_Q_MHz": {"r²SCAN": 0.249, "LAK": 0.248, "HSE06": 0.25}, "η": {"r²SCAN": 0.07, "LAK": 0.08, "HSE06": 0.08}}, {"nucleus": "¹⁷O of atom 129", "is": "a hydroxyl's O", "neighbours_(and_how_many_O_each_metal_has)": "In at 2.12 Å (5 O), In at 2.18 Å (5 O); H at 0.978 Å", "from_the_defect_Å": 0.98, "in_the_perfect_film": "In at 2.07 Å (5 O), In at 2.09 Å (5 O), Zn at 2.27 Å (5 O)", "moved_from_there_Å": 0.35, "in_the_perfect_film_in_r²SCAN": {"C_Q_MHz": -3.65, "η": 0.99}, "C_Q_MHz": {"r²SCAN": -5.57, "LAK": -5.88, "HSE06": -5.59}, "η": {"r²SCAN": 0.86, "LAK": 0.76, "HSE06": 0.9}}, {"nucleus": "⁶⁷Zn of atom 37", "is": "the nearest metal to an H on metal", "neighbours": "O at 1.91, 1.93 and 2.04 Å; H at 1.70 Å; nearest metal Zn at 2.97 Å", "from_the_defect_Å": 1.7, "in_the_perfect_film": "O at 1.93, 1.96, 1.97 and 2.07 Å; nearest metal Zn at 2.82 Å", "moved_from_there_Å": 0.12, "in_the_perfect_film_in_r²SCAN": {"C_Q_MHz": 15.4, "η": 0.86}, "C_Q_MHz": {"r²SCAN": 18.6, "LAK": 18.8, "HSE06": 19.1}, "η": {"r²SCAN": 0.28, "LAK": 0.3, "HSE06": 0.3}}], "other_atoms_within_4_Å": {"columns": "the atom (and its neighbours), its distance from the defect in Å, C_Q in MHz in the perfect film in r²SCAN, the same here in r²SCAN, LAK and HSE06, and η here in r²SCAN", "rows": ["O 134 (Zn4) 1.81 2.59 2.12 2.04 2.18 0.23", "In 35 (5 O and 1 H, was 6 O) 2.15 155 -137 -135 -144 0.89", "In 7 (5 O and 1 H, was 6 O) 2.24 -121 -165 -164 -174 0.40", "Zn 44 (4 O, was 5 O) 2.28 19.1 -18.1 -18.3 -18.8 0.49", "O 150 (In4) 2.54 1.77 2.37 2.22 2.48 0.87", "Zn 39 (4 O) 2.54 11.1 9.7 10.0 10.0 0.33", "In 0 (5 O) 2.60 184 -150 -151 -160 0.31", "O 112 (InZn3) 2.62 -2.02 -2.29 -2.18 -2.43 0.54", "O 111 (In3Zn) 2.67 -3.02 2.67 2.49 2.86 0.91", "O 136 (In3Zn) 2.70 1.24 1.10 1.01 1.25 0.85", "In 2 (5 O) 2.73 -285 -260 -258 -275 0.48", "In 31 (5 O) 2.75 286 293 290 308 0.65", "O 145 (In3Zn) 2.90 3.10 3.74 3.44 3.95 0.42", "O 97 (In2Zn2) 2.90 1.70 1.16 -1.13 1.22 0.91", "O 78 (In3Zn) 2.96 -2.97 -2.59 -2.44 -2.66 0.29", "O 95 (InZn3) 2.98 -1.49 -1.46 -1.37 -1.58 0.53", "In 18 (5 O) 3.13 -288 -305 -303 -320 0.14", "Zn 58 (4 O) 3.17 -12.5 -14.0 -14.1 -14.1 0.83", "Zn 45 (4 O) 3.17 -17.1 -18.4 -18.6 -19.3 0.27", "O 92 (In2Zn) 3.28 3.91 4.32 3.97 4.56 0.47", "O 73 (In2Zn2) 3.30 -1.75 -1.76 -1.62 -1.99 0.56", "O 156 (In2Zn2) 3.34 -2.65 -2.73 -2.62 -2.87 0.84", "O 117 (InZn3) 3.36 -2.04 2.37 2.26 2.48 0.57", "O 88 (In4) 3.38 -1.95 -0.82 -0.70 -0.91 0.49", "Zn 61 (4 O) 3.55 29.0 28.0 28.5 28.3 0.27", "O 140 (In2Zn2) 3.64 -1.77 -1.69 -1.58 -1.76 0.50", "O 109 (In4) 3.69 5.70 6.26 5.83 6.59 0.48", "Zn 71 (4 O) 3.73 15.9 20.6 20.9 21.2 0.78", "O 131 (Zn4) 3.74 2.43 2.36 2.27 2.40 0.12", "Zn 56 (5 O) 3.79 12.5 -16.5 -16.9 -17.0 0.38", "O 91 (InZn4) 3.81 3.09 2.06 2.06 2.02 0.35", "In 30 (6 O) 3.95 -161 -171 -169 -180 0.22", "Zn 46 (4 O) 3.97 -15.0 -12.8 -13.0 -13.2 0.37", "O 143 (In3Zn) 3.98 -1.92 -2.34 -2.26 -2.46 0.45"]}, "run_times": ["r²SCAN ground state, with core levels and field gradients, in VASP, 2 runs (162 to 163 atoms): 620 to 647 s each on 16 vCPUs (AMD EPYC, Intel Xeon).", "LAK ground state, with core levels and field gradients, in VASP (163 atoms): 787 s on 16 vCPUs (Intel Xeon).", "HSE06 ground state, with core levels and field gradients, in VASP (163 atoms): 2,024 s on 16 vCPUs (AMD EPYC)."]}